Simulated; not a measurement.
{"formula": "C13H11ClO4", "space_group": "P-1", "property": "electric field gradients and quadrupole couplings", "method": {"name": "r²SCAN+rVV10", "program": "dft", "known_error": "In our tests on 74 crystals, 83 quadrupole couplings of various elements lay typically 10% from the measured ones, and within 25% four times in five, though small ones can be far off."}, "notes": ["The gradients are for atoms at rest. Vzz is the tensor's principal value of largest size. A coupling is the size of eQVzz/h, for the isotope's tabulated quadrupole moment Q (Stone, IAEA, INDC(NDS)-0833, 2021). A site's number counts its element's sites in the structure's order.", "Our tests had no ²H. Where water or a CH₃, NH₃ or NH₄ group turns, a measured coupling is an average, and can be far smaller.", "The remaining notes are on the crystal's structure and ground state.", "In a crystal of molecules, the gap in r²SCAN+rVV10 was typically 35 to 45% narrower than by G₀W₀ in our tests."], "values": {"sites": {"C1": {"Vzz_1e21_V_per_m2": 3.11, "asymmetry": 0.27}, "C2": {"Vzz_1e21_V_per_m2": -3.76, "asymmetry": 0.37}, "C3": {"Vzz_1e21_V_per_m2": 1.2, "asymmetry": 0.28}, "C4": {"Vzz_1e21_V_per_m2": 2.53, "asymmetry": 0.29}, "C5": {"Vzz_1e21_V_per_m2": 1.21, "asymmetry": 0.18}, "C6": {"Vzz_1e21_V_per_m2": 4.96, "asymmetry": 0.33}, "C7": {"Vzz_1e21_V_per_m2": -4.23, "asymmetry": 0.66}, "C8": {"Vzz_1e21_V_per_m2": 1.55, "asymmetry": 0.4}, "C9": {"Vzz_1e21_V_per_m2": 1.73, "asymmetry": 0.16}, "C10": {"Vzz_1e21_V_per_m2": 3.63, "asymmetry": 0.38}, "C11": {"Vzz_1e21_V_per_m2": -3.71, "asymmetry": 0.37}, "C12": {"Vzz_1e21_V_per_m2": 2.0, "asymmetry": 0.73}, "C13": {"Vzz_1e21_V_per_m2": -3.74, "asymmetry": 0.37}, "H1": {"Vzz_1e21_V_per_m2": 2.78, "asymmetry": 0.04, "isotope": "2H", "quadrupole_coupling_size_MHz": 0.192, "highest_NQR_line_MHz": 0.146}, "H2": {"Vzz_1e21_V_per_m2": 2.73, "asymmetry": 0.03, "isotope": "2H", "quadrupole_coupling_size_MHz": 0.189, "highest_NQR_line_MHz": 0.143}, "H3": {"Vzz_1e21_V_per_m2": 2.86, "asymmetry": 0.04, "isotope": "2H", "quadrupole_coupling_size_MHz": 0.198, "highest_NQR_line_MHz": 0.15}, "H4": {"Vzz_1e21_V_per_m2": 2.86, "asymmetry": 0.07, "isotope": "2H", "quadrupole_coupling_size_MHz": 0.198, "highest_NQR_line_MHz": 0.152}, "H5": {"Vzz_1e21_V_per_m2": 2.65, "asymmetry": 0.02, "isotope": "2H", "quadrupole_coupling_size_MHz": 0.183, "highest_NQR_line_MHz": 0.138}, "H6": {"Vzz_1e21_V_per_m2": 2.83, "asymmetry": 0.06, "isotope": "2H", "quadrupole_coupling_size_MHz": 0.195, "highest_NQR_line_MHz": 0.15}, "H7": {"Vzz_1e21_V_per_m2": 2.64, "asymmetry": 0.03, "isotope": "2H", "quadrupole_coupling_size_MHz": 0.183, "highest_NQR_line_MHz": 0.138}, "H8": {"Vzz_1e21_V_per_m2": 2.85, "asymmetry": 0.04, "isotope": "2H", "quadrupole_coupling_size_MHz": 0.197, "highest_NQR_line_MHz": 0.15}, "H9": {"Vzz_1e21_V_per_m2": 2.9, "asymmetry": 0.07, "isotope": "2H", "quadrupole_coupling_size_MHz": 0.2, "highest_NQR_line_MHz": 0.154}, "H10": {"Vzz_1e21_V_per_m2": 2.8, "asymmetry": 0.04, "isotope": "2H", "quadrupole_coupling_size_MHz": 0.194, "highest_NQR_line_MHz": 0.147}, "H11": {"Vzz_1e21_V_per_m2": 2.72, "asymmetry": 0.08, "isotope": "2H", "quadrupole_coupling_size_MHz": 0.188, "highest_NQR_line_MHz": 0.145}, "O1": {"Vzz_1e21_V_per_m2": 16.1, "asymmetry": 0.51, "isotope": "17O", "quadrupole_coupling_size_MHz": 9.95, "highest_NQR_line_MHz": 2.85}, "O2": {"Vzz_1e21_V_per_m2": -15.1, "asymmetry": 0.12, "isotope": "17O", "quadrupole_coupling_size_MHz": 9.36, "highest_NQR_line_MHz": 2.8}, "O3": {"Vzz_1e21_V_per_m2": 15.0, "asymmetry": 0.11, "isotope": "17O", "quadrupole_coupling_size_MHz": 9.3, "highest_NQR_line_MHz": 2.78}, "O4": {"Vzz_1e21_V_per_m2": -14.1, "asymmetry": 0.16, "isotope": "17O", "quadrupole_coupling_size_MHz": 8.7, "highest_NQR_line_MHz": 2.6}, "Cl": {"Vzz_1e21_V_per_m2": 34.4, "asymmetry": 0.08, "Vzz_axis": "towards a neighbouring C", "isotope": "35Cl", "quadrupole_coupling_size_MHz": 67.9, "highest_NQR_line_MHz": 34.0}}}, "structure": {"cell": {"a": 3.948, "b": 10.6, "c": 13.647, "alpha": 96.12, "beta": 93.31, "gamma": 98.14}, "sites": [["C", "2i", 0.013, 0.1788, 0.1849], ["C", "2i", 0.0287, 0.7175, 0.9614], ["C", "2i", 0.0173, 0.7732, 0.2296], ["C", "2i", 0.0632, 0.1805, 0.0858], ["C", "2i", 0.0923, 0.7923, 0.4879], ["C", "2i", 0.0861, 0.8178, 0.5983], ["C", "2i", 0.1216, 0.8015, 0.1302], ["C", "2i", 0.13, 0.7231, 0.7616], ["C", "2i", 0.1684, 0.6188, 0.9122], ["C", "2i", 0.1882, 0.7165, 0.658], ["C", "2i", 0.2192, 0.6232, 0.8128], ["C", "2i", 0.3269, 0.6162, 0.6147], ["C", "2i", 0.4284, 0.5178, 0.6699], ["H", "2i", 0.004, 0.8714, 0.454], ["H", "2i", 0.0804, 0.2958, 0.5397], ["H", "2i", 0.065, 0.8611, 0.2802], ["H", "2i", 0.0875, 0.1, 0.2212], ["H", "2i", 0.1639, 0.1603, 0.3817], ["H", "2i", 0.1797, 0.106, 0.0459], ["H", "2i", 0.1694, 0.7036, 0.2567], ["H", "2i", 0.2509, 0.2694, 0.7732], ["H", "2i", 0.2391, 0.5401, 0.9493], ["H", "2i", 0.3477, 0.7821, 0.465], ["H", "2i", 0.3689, 0.6052, 0.5367], ["O", "2i", 0.0384, 0.2931, 0.9413], ["O", "2i", 0.3245, 0.8899, 0.1115], ["O", "2i", 0.365, 0.5254, 0.7681], ["O", "2i", 0.4312, 0.5714, 0.3623], ["Cl", "2i", 0.3685, 0.9691, 0.6413]], "relaxed_in": "r²SCAN+rVV10", "starting_structure": "a measured one from the Crystallography Open Database"}, "ground_state": {"method": "r²SCAN+rVV10", "program": "dft", "energy_above_hull_meV_per_atom": 222, "magnetic_order": "none"}, "notes_on_the_results": {"notes": ["By Löwdin's projections, Cl's p orbital along the axis of Vzz holds 1.30 electrons, and the two across it 1.95 each on average. These counts move charge from anions to cations, so they compare only between sites with like neighbours, and to about 0.03 electron. In our tests such counts followed large changes of a gradient, but not always those of about 10%.", "The remaining notes are on the crystal's structure and ground state.", "Its volume ends 6% smaller than in the measured structure from which it began. The calculation leaves out thermal and zero-point expansion."]}, "run_times": {"this_property": ["r²SCAN+rVV10 single point with electric field gradients (58 atoms, 80 k-points): 28 s on 16 vCPUs (Intel Xeon).", "r²SCAN+rVV10 single point (58 atoms, 80 k-points): 73 s on 16 vCPUs (Intel Xeon).", "Together these used 27 vCPU-minutes."]}}